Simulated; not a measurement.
{"formula": "SrAu2F8", "space_group": "I-4", "property": "relaxed structure and formation energy", "method": {"name": "r²SCAN", "program": "our DFT code", "known_error": "On oxides and halides in our tests, it missed measured formation enthalpies by 0.07 eV per atom and volumes by 1% on average. Its competing phases and elements may have used any of our builds. Put on one zero, their energies agreed within 0.13 meV per atom in nine of ten, but about one magnetic run in fifty ended in another state."}, "notes": ["A learned potential took the relaxation's first steps, and DFT finished it. No distortion of lower symmetry was looked for, except any that an order of spins or orbitals brings, so the crystal may be unstable against one.", "The values with spin–orbit coupling rest on a further run, with no atom moved. All the others leave it out. In our tests on six compounds, our DFT code and VASP differed by 0.01 eV per atom on average in the coupling's effect on the formation energy.", "The hull is built from a list of measured and predicted phases of these elements, in the same method. Most of those were relaxed by a learned potential and then loosely by DFT, which in a few left the potential's cell as it was.", "In our tests the cohesive energies of 22 transition metals missed by 0.4 eV per atom on average, and a compound carries its elements' errors in proportion.", "A label such as Sr1 counts that element's sites, in the structure's order.", "The formation energy is relative to fcc Sr (ferromagnetic in r²SCAN, unlike the real metal; the moments lower that metal by about 8 meV per Sr atom), fcc Au and F₂ molecules.", "In our tests on compounds of Rh, Ir, Pd, Pt or Au with oxygen or a halogen, the gap in r²SCAN was typically 30 to 50% narrower than HSE06's, which may itself be too wide.", "With spin–orbit coupling a gap in r²SCAN is usually too narrow, so it needn't be nearer the real one than the gap without."], "caution": "Some of these results are doubtful; see the notes after them.", "structure": {"cell": {"a": 9.549, "c": 7.326}, "sites": [["Sr", "2a", 0, 0, 0], ["Sr", "2c", 0, 0.5, 0.25], ["Au", "8g", 0.1651, 0.225, 0.6226], ["F", "8g", 0.0142, 0.8347, 0.7173], ["F", "8g", 0.0509, 0.7604, 0.2828], ["F", "8g", 0.1005, 0.5904, 0.9618], ["F", "8g", 0.1532, 0.2247, 0.0252]], "relaxed_in": "r²SCAN", "before_relaxation": {"source": "a calculated one from the Open Quantum Materials Database", "space_group": "I-4", "cell": {"a": 9.313, "c": 7.023}, "sites": [["Sr", "2a", 0, 0, 0], ["Sr", "2c", 0, 0.5, 0.25], ["Au", "8g", 0.1624, 0.2226, 0.6199], ["F", "8g", 0.0277, 0.8336, 0.7137], ["F", "8g", 0.0365, 0.7677, 0.2866], ["F", "8g", 0.0884, 0.5958, 0.9518], ["F", "8g", 0.1472, 0.2346, 0.0155]]}}, "values": {"formation_energy_eV_per_atom": -2.085, "energy_above_hull_meV_per_atom": 0, "cohesive_energy_eV_per_atom": 3.51, "band_gap_eV": 3.04, "gap_is_direct": true, "least_direct_gap_eV": 3.04, "density_g_per_cm3": 6.3, "volume_Å3_per_atom": 15.18, "magnetic_order": "none", "formation_energy_with_spin_orbit_eV_per_atom": -2.106, "band_gap_with_spin_orbit_eV": 2.83, "least_direct_gap_with_spin_orbit_eV": 2.83, "dimensions_of_bonding": 3, "is_polar": false, "nearest_neighbours_Å": {"Au–F": 1.91, "Sr–F": 2.47}, "neighbours": {"Sr1": "12 F (4 at 2.60, 4 at 2.61 and 4 at 3.12 Å) [distorted SrF₁₂ cuboctahedron]", "Sr2": "8 F (4 at 2.47 and 4 at 2.55 Å)", "Au": "4 F (1 at 1.91, 1 at 1.93 and 2 at 1.94 Å) [AuF₄ square]", "F1, F3 and F4": "1 Au at 1.91 to 1.94 Å and 1 Sr at 2.47 to 2.61 Å", "F2": "1 Au at 1.94 Å and 2 Sr at 2.55 and 3.12 Å"}, "shortest_distances_of_other_pairs_Å": {"Sr–Au": 3.84}, "lowest_mixture_of_other_formulas": [{"formula": "AuF3", "space_group": "P6_122", "share_of_atoms": 0.727, "formation_energy_eV_per_atom": -1.152, "structure_is_from": "the Materials Project"}, {"formula": "SrF2", "space_group": "Fm-3m", "share_of_atoms": 0.273, "formation_energy_eV_per_atom": -4.24, "structure_is_from": "the Materials Project"}], "energy_above_that_mixture_meV_per_atom": -91}, "notes_on_the_results": {"notes": ["Through its 12 F, Sr1 shares edges with 4 Au, and corners with 4 Sr and 4 Au. Through its 8 F, Sr2 shares corners with 4 Sr and 8 Au. Through its 4 F, Au shares an edge with 1 Sr, and corners with 3 Sr.", "Learned potentials relaxed some other structures of this formula and put them higher, and DFT didn't calculate them, so one may still be lower. The nearest is in space group P2_1/c, and is estimated to lie about 30 meV per atom higher.", "The relaxed crystal is itself among the listed phases, one built by analogy with a form of BaAu₂F₈.", "No moments survive from a start with parallel spins.", "The band gap is direct, at the zone-boundary point k = (0.5, 0.5, 0). Here k is in the reciprocal axes of the conventional cell."]}, "run_times": {"relaxation_and_ground_state": ["The learned potential PET-MAD, first guess at the structure, which DFT may not use (22 atoms): 20 s on 4 vCPUs (AMD EPYC).", "Our DFT code, r²SCAN single point, 3 runs (22 atoms): from 13 s (3×3×3 k-mesh) to 30 s (108 k-points) on 4 vCPUs (AMD EPYC), summing to 63 s.", "Our DFT code, r²SCAN relaxation (22 atoms, 32 k-points, 6 steps): 13 s on 16 vCPUs (AMD EPYC).", "Our DFT code, r²SCAN single point with band energies (22 atoms, 32 k-points, bands at 47 k-points): 17 s on 16 vCPUs (AMD EPYC).", "Our DFT code, r²SCAN single point with band energies (22 atoms, 32 k-points, bands at 16 k-points): 35 s on 4 vCPUs (AMD EPYC).", "Our DFT code, r²SCAN+SOC single point with band energies, 2 runs (22 atoms, 3×3×3 k-mesh): 15 s (with a search for the band edges over many further k-points) and 21 s (bands at 8 k-points) on 16 vCPUs (AMD EPYC).", "Together these used 25 vCPU-minutes."]}}